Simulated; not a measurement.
{"formula": "C12H20N10O6Zn", "space_group": "P-1", "property": "spin–orbit splittings at the band edges", "method": {"name": "r²SCAN with spin–orbit coupling", "program": "dft", "known_error": "In our tests on 11 semiconductors with no atom heavier than tellurium, r²SCAN's split-off energies were typically 5% under the measured ones (in Carrier and Wei, arXiv:cond-mat/0403409), while its gaps are usually too narrow, and its spin splittings have had only one test against measurement (Sakano et al., arXiv:1205.3005)."}, "notes": ["The bands, and so the gap, were made self-consistent with spin–orbit coupling, with no atom moved.", "The crystal has an inversion, which with time reversal keeps every level twofold, so no band's spins are split.", "Coordinates of k are in the reciprocal axes of the conventional cell.", "The remaining notes are on the crystal's structure and ground state.", "In a crystal of molecules, the gap in r²SCAN+rVV10 was typically 35 to 45% narrower than by G₀W₀ in our tests."], "values": {"r²SCAN_gap_without_the_coupling_eV": 3.7, "r²SCAN_gap_with_the_coupling_eV": 3.7, "valence_top_at": "near k = (0.46, 0, 0.04)", "conduction_bottom_at": "near k = (0.52, 0.29, 0.15)", "valence_spin_splitting_meV": 0, "valence_spin_splitting_coefficient_α_eV_Å": 0, "conduction_spin_splitting_meV": 0, "conduction_spin_splitting_coefficient_α_eV_Å": 0}, "structure": {"cell": {"a": 7.011, "b": 7.597, "c": 8.618, "alpha": 87.62, "beta": 88.69, "gamma": 81.66}, "sites": [["Zn", "1a", 0, 0, 0], ["C", "2i", 0.1348, 0.89, 0.6757], ["C", "2i", 0.1674, 0.6558, 0.8544], ["C", "2i", 0.1827, 0.7782, 0.5541], ["C", "2i", 0.2167, 0.5343, 0.7403], ["C", "2i", 0.2223, 0.5949, 0.5855], ["C", "2i", 0.2661, 0.4688, 0.4626], ["O", "2i", 0.164, 0.839, 0.1682], ["O", "2i", 0.2173, 0.1651, 0.975], ["O", "2i", 0.4856, 0.0986, 0.7495], ["N", "2i", 0.1244, 0.8312, 0.8239], ["N", "2i", 0.2366, 0.5046, 0.3106], ["N", "2i", 0.2932, 0.3516, 0.2424], ["N", "2i", 0.3392, 0.2973, 0.4879], ["N", "2i", 0.3547, 0.2285, 0.3485], ["H", "2i", 0.1021, 0.0327, 0.6552], ["H", "2i", 0.1584, 0.6115, 0.9751], ["H", "2i", 0.1658, 0.7151, 0.2083], ["H", "2i", 0.1895, 0.8336, 0.4368], ["H", "2i", 0.2428, 0.394, 0.7724], ["H", "2i", 0.255, 0.2362, 0.0585], ["H", "2i", 0.2957, 0.8634, 0.1869], ["H", "2i", 0.3272, 0.1325, 0.9034], ["H", "2i", 0.436, 0.1706, 0.6566], ["H", "2i", 0.4674, 0.0218, 0.2888]], "relaxed_in": "r²SCAN+rVV10", "starting_structure": "a measured one from the Crystallography Open Database"}, "ground_state": {"method": "r²SCAN+rVV10", "program": "dft", "energy_above_hull_meV_per_atom": 194, "magnetic_order": "none"}, "notes_on_the_results": {"notes": ["Without the coupling, neither edge is a threefold level that lies clear of the other bands, so no split-off energy is given."]}, "run_times": {"this_property": ["r²SCAN single point, 2 runs (49 atoms): 15 s (24 k-points) and 25 s (90 k-points) on 16 vCPUs (Intel Xeon).", "r²SCAN single point with band energies, 2 runs (49 atoms, 24 k-points): 23 s (bands at 61 k-points) and 32 s (bands at 94 k-points) on 16 vCPUs (Intel Xeon).", "r²SCAN+SOC single point with band energies (49 atoms, 24 k-points, with a search for the band edges over many further k-points): 50 s on 16 vCPUs (Intel Xeon).", "Together these used 39 vCPU-minutes."]}}